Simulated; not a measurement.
{"formula": "K2MgBe2Se4", "space_group": "C2/m", "property": "electric field gradients and quadrupole couplings", "method": {"name": "r²SCAN", "program": "dft", "known_error": "In our tests on 74 crystals, 83 quadrupole couplings of various elements lay typically 10% from the measured ones, and within 25% four times in five, though small ones can be far off."}, "notes": ["The gradients are for atoms at rest. Vzz is the tensor's principal value of largest size. A coupling is the size of eQVzz/h, for the isotope's tabulated quadrupole moment Q (Stone, IAEA, INDC(NDS)-0833, 2021). A site's number counts its element's sites in the structure's order.", "The remaining notes are on the crystal's structure and ground state.", "The gap in r²SCAN is typically 20 to 30% too narrow, by our tests."], "structure": {"cell": {"a": 14.907, "b": 3.819, "c": 7.64, "beta": 109.24}, "sites": [["K", "4i", 0.125, 0, 0.5353], ["Mg", "2a", 0, 0, 0], ["Be", "4i", 0.3251, 0, 0.0233], ["Se", "4i", 0.208, 0, 0.1618], ["Se", "4i", 0.4704, 0, 0.2185]], "relaxed_in": "r²SCAN", "starting_structure": "a calculated one from the Alexandria database"}, "values": {"sites": {"K": {"Vzz_1e21_V_per_m2": -1.19, "asymmetry": 0.19, "isotope": "39K", "quadrupole_coupling_size_MHz": 1.73, "highest_NQR_line_MHz": 0.872}, "Mg": {"Vzz_1e21_V_per_m2": 2.28, "asymmetry": 0.01, "Vzz_axis": "towards a neighbouring Se", "isotope": "25Mg", "quadrupole_coupling_size_MHz": 11.0, "highest_NQR_line_MHz": 3.29}, "Be": {"Vzz_1e21_V_per_m2": -0.26, "asymmetry": 0.14, "isotope": "9Be", "quadrupole_coupling_size_MHz": 0.335, "highest_NQR_line_MHz": 0.168}, "Se1": {"Vzz_1e21_V_per_m2": -7.28, "asymmetry": 0.39}, "Se2": {"Vzz_1e21_V_per_m2": 9.07, "asymmetry": 0.02}}}, "ground_state": {"method": "r²SCAN", "program": "dft", "energy_above_hull_meV_per_atom": 16, "magnetic_order": "none"}, "run_times": {"this_property": ["r²SCAN single point with electric field gradients (9 atoms, 200 k-points): 13 s on 4 vCPUs (Intel Xeon)."]}}